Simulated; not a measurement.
{"series": "adsorption of a growth species, as the reaction changes (crystal: Ge; face: (001)-2×1; cover: none)", "what_changes": "the reaction", "about": "These values are gathered from the members' own records, and the series may have further members that aren't given here. A pair of members is compared in the methods that have both. The methods disagree on it if two put it in opposite orders, each by more than any stated margin, and it's otherwise too close to tell if one is within that margin. Signs are counted likewise. A percentage is null where the mean size is within the margin. Agreement between methods doesn't show that they're right.", "quantities": [{"quantity": "the adsorption energy, in eV", "methods_and_checks": ["Plane-wave PAW DFT on slabs in the DFT code, with no zero-point terms. A learned potential proposed the structures, r²SCAN+rVV10 converged them, and any other method is a single point on those. This sort of step hasn't been checked against measurements. Where 17 of our saddles' energies from the gas were set against experiments, mostly for small molecules on silicon and metals, r²SCAN+rVV10 was off by 0.38 eV on average (70% of their mean size), and too low in 16. On the same structures the error was 0.30 eV (55%) in rev-vdW-DF2, 0.28 eV (51%) in RPBE. RPBE has no dispersion term, so can put a state that dispersion binds, as it does a large adsorbed molecule, far too high. The methods' agreement is therefore also counted without it."], "members": [{"member": "As₂(g) → As₂*", "r²SCAN+rVV10": -3.04, "HSE06-D3(BJ)": -3.11, "rev-vdW-DF2": -2.42, "RPBE": -1.79}, {"member": "As₄(g) → As₄*", "r²SCAN+rVV10": -1.4, "HSE06-D3(BJ)": -1.74, "rev-vdW-DF2": -1.22, "RPBE": -0.21}, {"member": "GaCH₃(g) → GaCH₃*", "r²SCAN+rVV10": -2.26, "HSE06-D3(BJ)": -2.16, "rev-vdW-DF2": -1.79, "RPBE": -1.26}, {"member": "GaCl(g) → GaCl*", "r²SCAN+rVV10": -1.49, "HSE06-D3(BJ)": -1.43, "rev-vdW-DF2": -1.06, "RPBE": -0.52}, {"member": "InCH₃(g) → InCH₃*", "r²SCAN+rVV10": -2.1, "HSE06-D3(BJ)": -2.06, "rev-vdW-DF2": -1.68, "RPBE": -1.11}, {"member": "P₂(g) → P₂*", "r²SCAN+rVV10": -2.56, "HSE06-D3(BJ)": -2.56, "rev-vdW-DF2": -2.0, "RPBE": -1.42}, {"member": "Sb₂(g) → Sb₂*", "r²SCAN+rVV10": -3.69, "HSE06-D3(BJ)": -3.86, "rev-vdW-DF2": -2.98, "RPBE": -2.29}], "agreement": {"margin": 0.03, "all methods but RPBE": {"on_each_member's_sign": {"agree": 7, "disagree": 0}, "on_each_pair's_order": {"agree": 20, "disagree": 1}}, "all methods": {"on_each_member's_sign": {"agree": 7, "disagree": 0}, "on_each_pair's_order": {"agree": 20, "disagree": 1}}, "HSE06-D3(BJ) against r²SCAN+rVV10": {"on_each_member's_sign": {"agree": 7, "disagree": 0}, "on_each_pair's_order": {"agree": 20, "disagree": 1}, "mean_difference": -0.0543, "mean_absolute_difference_as_percent_of_the_mean_size": 4.7, "mean_absolute_difference_in_changes_between_members_as_percent_of_their_mean_size": 18.1}, "rev-vdW-DF2 against r²SCAN+rVV10": {"on_each_member's_sign": {"agree": 7, "disagree": 0}, "on_each_pair's_order": {"agree": 20, "disagree": 1}, "mean_difference": 0.484, "mean_absolute_difference_as_percent_of_the_mean_size": 20.5, "mean_absolute_difference_in_changes_between_members_as_percent_of_their_mean_size": 20.3}, "RPBE against r²SCAN+rVV10": {"on_each_member's_sign": {"agree": 7, "disagree": 0}, "on_each_pair's_order": {"agree": 21, "disagree": 0}, "mean_difference": 1.13, "mean_absolute_difference_as_percent_of_the_mean_size": 48.0, "mean_absolute_difference_in_changes_between_members_as_percent_of_their_mean_size": 19.2}}}]}